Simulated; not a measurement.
{"formula": "La4RuCu", "space_group": "C2/c", "property": "plasma frequency and Fermi velocity", "method": {"name": "r²SCAN", "program": "The DFT code and BoltzTraP2 26.3.1", "known_error": "In our tests on 28 metals, its plasma frequencies missed the measured ones by 13% in the median and were mostly too high, most of all in the magnets Fe and FeSn, at 1.7 and 2.6 times the measured."}, "notes": ["BoltzTraP2 interpolated the bands from 3546 irreducible k-points. The sums over the Fermi surface are at 300 K, without spin–orbit coupling. The plasma frequency is Drude's, unscreened. All electrons are taken to have one mean free path λ, which isn't calculated. Correlations that make electrons heavier are left out."], "caution": "The crystal's structure or ground state is in some doubt; see the notes after the results.", "structure": {"cell": {"a": 9.12, "b": 14.259, "c": 7.175, "beta": 128.26}, "sites": [["La", "8f", 0.1782, 0.2385, 0.1837], ["La", "8f", 0.2426, 0.0148, 0.7908], ["Ru", "4e", 0, 0.1182, 0.25], ["Cu", "4e", 0, 0.6247, 0.25]], "relaxed_in": "r²SCAN", "starting_structure": "a calculated one from the Alexandria database"}, "values": {"plasma_frequency_eV": 1.99, "rms_fermi_velocity_1e5_m_per_s": 2.13, "resistivity_times_mean_free_path_1e-16_ohm_m2": 28.6, "lowest_plasma_frequency_eV": 1.63, "highest_plasma_frequency_eV": 2.29, "resistivity_times_mean_free_path_along_best_axis_1e-16_ohm_m2": 22.7, "resistivity_times_mean_free_path_along_worst_axis_1e-16_ohm_m2": 40.8}, "ground_state": {"method": "r²SCAN", "program": "dft", "energy_above_hull_meV_per_atom": 82, "magnetic_order": "none"}, "notes_on_the_results": {"notes": ["The plasma frequency is 2.29 eV at 12° from a, 2.00 along b and 1.63 at 12° from the normal to the ab plane, with a root mean square of 1.99. On their own k-mesh, these sums have 1.02 states per eV and atom at the Fermi level.", "The resistivity times λ is 22.7 × 10⁻¹⁶ Ω m² at 9° from a, 27.5 along b and 40.8 at 9° from the normal to the ab plane, with a harmonic mean of 28.6.", "The remaining notes are on the crystal's structure and ground state.", "The crystal's relaxation moved far from the starting structure."]}, "run_times": {"this_property": ["r²SCAN single point with band energies, 13 runs (12 atoms, 150 k-points): from 25 s (bands at 63 k-points) to 1.7 min (bands at 886 k-points) on 16 vCPUs (Intel Xeon), summing to 13 min.", "BoltzTraP2, band interpolation and Boltzmann transport, 4 runs (12 atoms, 9 bands): from 4 s (63 irreducible k-points) to 9 s (1,243 irreducible k-points) on 4 vCPUs (AMD EPYC), summing to 21 s.", "BoltzTraP2, band interpolation and Boltzmann transport (12 atoms, 9 bands, 3,546 irreducible k-points): 30 s on 32 vCPUs (AMD EPYC).", "Together these used 3.9 vCPU-hours."]}}